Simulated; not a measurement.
{"step": "ScCp2Cl* + SiH3* → ScCp2* + SiH3Cl*", "abbreviations": {"Cp": "cyclopentadienyl, C5H5"}, "face": "ScSi(010)", "about": "Part of a network of reactions for the thermal atomic layer deposition of ScSi on itself. The slab was cut from the crystal at rev-vdW-DF2's lattice (a = 3.975, b = 9.870, c = 3.658 Å), and is 7.6 Å thick, with its lowest 50% of atoms held and Sc and Si outermost. In rev-vdW-DF2 it had the lowest surface energy of 26 endings of 9 low-index faces that aren't polar, each in its smallest cell, at chemical potentials midway between those of the film's equilibria with its two neighbouring solids. In rev-vdW-DF2's tests of this slab with Cl, CO and an adatom, a finer k-mesh than the energies' moved an energy of adsorption by up to 0.01 eV (0.6%), a wider cell (where the site was the same) by 0.007 eV (0.3%), and more held layers by 0.02 eV (1.1%), where the percentages are of those energies' mean size. Its low work function can bring the program's warning of density in the vacuum, but 7.5 Å more vacuum moved the energies of HN(CH₃)₂, CH₃ and Br by at most 0.001 eV (0.1% of their binding).", "method": "Plane-wave PAW DFT in our DFT code. rev-vdW-DF2 made the structures and vibrations, from starts that learned potentials proposed, and r²SCAN+rVV10, optB88-vdW and RPBE are single points on those structures. optB88-vdW is close kin to rev-vdW-DF2, so their agreement shows little, and RPBE has no dispersion, so it binds large fragments too weakly. A star marks what is adsorbed. Each fragment is alone in its cell on a clean face, where a film that grows is crowded and rough. Energies are electronic, with no zero-point energy unless they say so. The slab is Sc44Si44, with its lowest 44 atoms held, in a cell of 1.60 nm² by 27.5 Å, with a dipole correction. Its k-mesh is 2×2 shifted for structures and 2×2 shifted for energies, which are extrapolated from a Gaussian smearing of 0.2 eV. Each energy had a search for lower electronic states. rev-vdW-DF2's also tested for a magnet, and the other methods have spin only where it found one. Wavenumbers are with the slab held still, so by the reduced mass the stretch of a bond to one of its atoms is too low, by up to about half where that atom is much the lighter. Reactants and products are each at their lowest found, and apart, from runs that aren't among those timed here. For a metal complex that any cycle doses, a whole silane, H2, O2, O3 and N2O, that is only among the forms in which it lands from the gas. Atoms count as bonded within 1.22 times the sum of their covalent radii plus 0.1 Å, and hollows of different stacking aren't told apart.", "search": "The learned potential PET-MAD began 36 scans and 80 guesses with the bonds half made, and refined the lowest, which it also tried at 24 other places. Another learned potential climbed from 32 copies of the lowest tops. DFT tried 2 of the lowest paths, and a lower one may exist. Moves between sites and conformers are taken to be faster than the step. One calculator jumped between all these structures, which is the likely cause of any warning on its trajectory's energy.", "known_errors": ["Against 15 barriers of small molecules on Ru, Rh, Ir and NiAl, derived from measurements (three are those of functionals that match molecular beams, one of them RPBE), the mean absolute error was 0.41 eV (46% of the mean size) in rev-vdW-DF2, 0.50 (55%) in r²SCAN+rVV10, 0.35 (39%) in optB88-vdW and 0.16 (18%) in RPBE. On average rev-vdW-DF2 put the 7 from the gas 0.56 eV (77%) too low, the 5 splittings on the surface 0.29 eV (31%) too low and the 3 recombinations 0.28 eV (22%) too high. In rev-vdW-DF2, 29 differences between them of over 0.2 eV (0.87 on average) were 58% off, and 86% had the right sign. So rev-vdW-DF2 missed our pass mark (0.2 eV and 25%, with differences under 50% off and 85% right in sign). RPBE met it. Trends between faces are barely tested. No measured case had a halogen, a precursor or a large ligand, or was on Mo or a silicide.", "In all 26 whole reactions that were checked against tabulated enthalpies (of metal halides, carbonyls and RuO₄), all four methods put the way from the gaseous precursor to the film too far uphill, by a mean 1.6 to 1.9 eV a molecule (47% to 57% of the mean size). Their spread doesn't show this error, and how it's shared among the steps is unknown.", "A random 162 steps were searched again on PET-MAD alone, about three times as hard and from another seed. In rev-vdW-DF2 its top was over 0.1 eV lower (about 14% of a typical barrier) in 24, and that much higher in 11. Only 10 of the lower ones were converged saddles that lead to the products, and those were at most 0.5 eV lower.", "As a test of the program alone, VASP made r²SCAN+rVV10 single points on the same structures for 1099 steps of smaller fragments without spin. Its barriers differed from our DFT code's by a mean 0.004 eV (0.6% of their mean size), and by at most 0.03."], "outcome": "The top is a saddle that was converged on DFT's forces, with a negative curvature along its mode. DFT relaxations from its two sides gave the structures before and after it. Those could stop at 0.05 eV/Å, so either may be a shelf and no true minimum.", "top_above_the_reactants_eV": {"rev-vdW-DF2": 1.56, "r²SCAN+rVV10": 1.71, "optB88-vdW": 1.63, "RPBE": 1.64, "range": "0.15 eV, 9% of their mean size (0.15 eV without RPBE)"}, "reaction_energy_eV": {"rev-vdW-DF2": 1.43, "r²SCAN+rVV10": 1.55, "optB88-vdW": 1.62, "RPBE": 1.41, "range": "0.21 eV, 14% of their mean size (0.19 eV without RPBE)", "signs": "agree"}, "rates": {"about": "By transition-state theory, at kT/h over the highest in free energy of the top and the two sides, with no tunnelling, diffusion or count of equivalent paths. Where two fragments meet, a constant is per site, and is to be multiplied by both coverages. The adsorbate's atoms vibrate harmonically on a rigid slab, with imaginary modes and those under 50 cm⁻¹ raised to that, which understates the entropy of what is loosely bound.", "°C": [200, 300, 400], "forward": {"rev-vdW-DF2_zero_point_change_to_the_top_eV": -0.04, "rev-vdW-DF2_prefactor_over_the_top_at_300_°C_per_s": "3.8e+11", "log10_rate_constant_per_s": {"rev-vdW-DF2": [-4.6, -1.8, 0.1], "r²SCAN+rVV10": [-6.2, -3.2, -1.0], "optB88-vdW": [-5.4, -2.5, -0.4], "RPBE": [-5.4, -2.5, -0.4], "range": [1.6, 1.4, 1.1], "range_without_RPBE": [1.6, 1.4, 1.1]}}, "backward": {"rev-vdW-DF2_zero_point_change_to_the_top_eV": 0.09, "rev-vdW-DF2_prefactor_over_the_top_at_300_°C_per_s": "2.8e+12", "log10_rate_constant_per_s": {"rev-vdW-DF2": [10.2, 10.6, 10.8], "r²SCAN+rVV10": [9.8, 10.2, 10.6], "optB88-vdW": [11.4, 11.6, 11.7], "RPBE": [9.1, 9.7, 10.1], "range": [2.3, 1.9, 1.6], "range_without_RPBE": [1.6, 1.4, 1.1]}}}, "in_rev-vdW-DF2": {"apart": {"ScCp2Cl*": "Sc to 3 Sc and 1 Si; C to 1 Sc (×3); H to 1 Sc (×2); Cl to 1 Sc", "SiH3*": "Si to 2 Sc; H to 1 Sc", "ScCp2*": "Sc to 4 Sc and 1 Si; C to 1 Sc (×4); H to 1 Sc (×4)", "SiH3Cl*": "Si to 4 Sc and 1 Si; H to 2 Sc; H to 1 Sc (×2)"}, "along_the_path": {"before": {"eV_against_the_top_on_the_structures_mesh": -1.48, "parting_Sc1–Cl22_Å": 2.62, "forming_Cl22–Si23_Å": 4.16, "bonded": "Sc to 2 Sc and 1 Si; C to 1 Sc (×2); H to 1 Sc (×3); Cl to 2 Sc; Si to 2 Sc"}, "top": {"eV_against_the_top_on_the_structures_mesh": 0.0, "parting_Sc1–Cl22_Å": 3.75, "forming_Cl22–Si23_Å": 2.2, "bonded": "Sc to 3 Sc and 1 Si; C to 1 Sc (×2); H to 1 Sc (×5); Si to 2 Sc"}, "after": {"eV_against_the_top_on_the_structures_mesh": -0.09, "parting_Sc1–Cl22_Å": 4.64, "forming_Cl22–Si23_Å": 2.15, "bonded": "Sc to 4 Sc and 1 Si; C to 1 Sc (×4); H to 1 Sc (×6); Si to 2 Sc"}}, "at_the_top": {"bonds_to_the_slab_Å": {"Sc1–Si(s)": [2.9], "Sc1–Sc(s)": [3.49, 3.5, 3.69], "C4–Sc(s)": [2.64], "H5–Sc(s)": [2.19], "H7–Sc(s)": [2.28], "C20–Sc(s)": [2.6], "H21–Sc(s)": [2.16], "Si23–Sc(s)": [2.69, 2.75], "H24–Sc(s)": [2.02], "H26–Sc(s)": [1.99]}, "own_bonds_Å": {"Sc1–C2": 2.47, "Sc1–C4": 2.4, "C2–C4": 1.43, "Sc1–C6": 2.42, "C4–C6": 1.46, "Sc1–C8": 2.5, "C6–C8": 1.42, "Sc1–C10": 2.54, "C2–C10": 1.41, "C8–C10": 1.41, "Sc1–C12": 2.43, "Sc1–C14": 2.48, "C12–C14": 1.42, "Sc1–C16": 2.55, "C14–C16": 1.42, "Sc1–C18": 2.53, "C16–C18": 1.41, "Sc1–C20": 2.45, "C12–C20": 1.45, "C18–C20": 1.43, "Cl22–Si23": 2.2, "Si23–H24": 1.7, "Si23–H25": 1.5, "Si23–H26": 1.7}, "bader_charge_e": -1.4, "bader_charges_e": {"Sc1": 1.46, "C2": -0.14, "C4": -0.32, "C6": -0.27, "C8": -0.13, "C10": -0.1, "C12": -0.24, "C14": -0.14, "C16": -0.1, "C18": -0.14, "C20": -0.31, "Cl22": -0.8, "Si23": 1.62}, "work_function_eV": {"clean": 2.94, "with_it": 3.33}, "d_band_centre_of_the_bonded_atoms_when_clean_eV": 1.38, "largest_move_of_a_slab_atom_Å": 0.2, "wavenumbers_cm-1": "29i 43 60 67 82 96 111 113 116 131 139 175 197 239 246 249 257 282 331 338 372 467 585 594 597 599 617 683 763 772 779 784 789 797 801 812 818 838 860 887 902 910 911 914 935 989 1000 1039 1042 1046 1056 1098 1106 1114 1180 1189 1196 1216 1260 1283 1300 1355 1358 1400 1402 1410 1417 2070 2776 2804 2891 2982 3118 3122 3133 3138 3148 3156", "structure_Å": "Sc1 0.00 0.00 2.51; C2 0.78 2.01 3.72; H3 0.07 2.79 4.01; C4 1.45 1.92 2.46; H5 1.70 2.81 1.85; C6 2.31 0.74 2.53; H7 3.21 0.63 1.91; C8 2.13 0.16 3.81; H9 2.63 -0.75 4.17; C10 1.21 0.94 4.54; H11 0.88 0.74 5.55; C12 -1.61 -1.82 2.69; H13 -1.71 -2.74 2.10; C14 -1.01 -1.73 3.98; H15 -0.37 -2.48 4.44; C16 -1.43 -0.51 4.57; H17 -1.15 -0.15 5.56; C18 -2.25 0.18 3.66; H19 -2.72 1.15 3.82; C20 -2.37 -0.61 2.48; H21 -3.28 -0.59 1.83; Cl22 1.76 -3.28 2.93; Si23 3.26 -4.70 2.17; H24 4.43 -3.48 2.03; H25 3.81 -5.26 3.45; H26 2.03 -5.86 2.05; Si(s) 0.13 -0.19 -0.37; Sc(s) -2.47 0.36 0.06; Sc(s) -0.17 -2.84 0.15; Sc(s) 0.46 2.46 0.08; Sc(s) 2.74 -0.70 0.10; Sc(s) 2.21 -6.02 0.07; Sc(s) 4.97 -3.97 0.15"}}, "notes": ["Whatever has over nine atoms other than H is in a wider cell than the rest. Each energy is taken against its own cell's clean slab."], "run_times": ["a search for a fragment's poses with the learned potential PET-MAD (110 atoms): 1,942 s on 16 vCPUs (Intel Xeon).", "a search for a step's saddles with the learned potential PET-MAD (114 atoms): 4,186 s on 16 vCPUs (AMD EPYC).", "rev-vdW-DF2 search for a saddle and its ends in our DFT code, with the learned potential PET-MAD choosing the steps, 2 runs (114 atoms): 1,198 to 3,307 s each on 16 vCPUs (Intel Xeon).", "rev-vdW-DF2 relaxation of a slab in our DFT code (88 atoms): 95 s on 16 vCPUs (Intel Xeon).", "rev-vdW-DF2 single point on a slab in our DFT code, with a search for lower electronic states, 3 runs (88 to 114 atoms): 34 to 393 s each on 16 vCPUs (AMD EPYC).", "r²SCAN+rVV10 single point on a slab in our DFT code, with a search for lower electronic states, 2 runs (88 to 114 atoms): 156 to 173 s each on 16 vCPUs (AMD EPYC, Intel Xeon).", "optB88-vdW single point on a slab in our DFT code, with a search for lower electronic states, 2 runs (88 to 114 atoms): 49 to 58 s each on 16 vCPUs (AMD EPYC, Intel Xeon).", "RPBE single point on a slab in our DFT code, with a search for lower electronic states, 2 runs (88 to 114 atoms): 34 to 48 s each on 16 vCPUs (AMD EPYC, Intel Xeon).", "searches for saddles and their ends with a learned potential, and not DFT (114 atoms): 42 s on one shared H100.", "rev-vdW-DF2 force constants of an adsorbate by finite differences in our DFT code, 5 runs (114 atoms): 720 to 1,586 s each on 16 vCPUs (AMD EPYC, Intel Xeon)."]}